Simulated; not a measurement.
{"step": "(Cp)* → CHCHCHCHCH*", "abbreviations": {"Cp": "cyclopentadienyl, C5H5"}, "face": "θ-CuAl₂(001)", "about": "Part of a network of reactions for the thermal atomic layer deposition of CuAl2 on itself. The slab was cut from the crystal at rev-vdW-DF2's lattice (a = 6.044, c = 4.870 Å), and is 7.1 Å thick, with its lowest 55% of atoms held and Al outermost. In rev-vdW-DF2 it had the lowest surface energy of 29 endings of 9 low-index faces that aren't polar, each in its smallest cell, at chemical potentials midway between those of the film's equilibria with its two neighbouring solids. In rev-vdW-DF2's tests of this slab with Cl, CO and an adatom, a finer k-mesh than the energies' moved an energy of adsorption by up to 0.07 eV (5.8%), a wider cell (where the site was the same) by 0.02 eV (1.8%), and more held layers by 0.10 eV (8.0%), where the percentages are of those energies' mean size. The film is taken to be this form of the crystal, though it may grow in another, or be amorphous.", "method": "Plane-wave PAW DFT in our DFT code. rev-vdW-DF2 made the structures and vibrations, from starts that learned potentials proposed, and r²SCAN+rVV10, optB88-vdW and RPBE are single points on those structures. optB88-vdW is close kin to rev-vdW-DF2, so their agreement shows little, and RPBE has no dispersion, so it binds large fragments too weakly. A star marks what is adsorbed. Each fragment is alone in its cell on a clean face, where a film that grows is crowded and rough. Energies are electronic, with no zero-point energy unless they say so. The slab is Al64Cu24, with its lowest 48 atoms held, in a cell of 1.46 nm² by 25 Å, with a dipole correction. Its k-mesh is 3×3 for structures and 3×3 for energies, which are extrapolated from a Gaussian smearing of 0.2 eV. Each energy had a search for lower electronic states. rev-vdW-DF2's also tested for a magnet, and the other methods have spin only where it found one. Wavenumbers are with the slab held still, so by the reduced mass the stretch of a bond to one of its atoms is too low, by up to about half where that atom is much the lighter. Reactants and products are each at their lowest found, and apart, from runs that aren't among those timed here. Atoms count as bonded within 1.22 times the sum of their covalent radii plus 0.1 Å, and hollows of different stacking aren't told apart.", "search": "The learned potential PET-MAD began 18 scans and 40 guesses with the bonds half made, and refined the lowest, which it also tried at 24 other places. Another learned potential climbed from 32 copies of the lowest tops. DFT tried 4 of the lowest paths, and a lower one may exist. Moves between sites and conformers are taken to be faster than the step. One calculator jumped between all these structures, which is the likely cause of any warning on its trajectory's energy.", "known_errors": ["Against 15 barriers of small molecules on Ru, Rh, Ir and NiAl, derived from measurements (three are those of functionals that match molecular beams, one of them RPBE), the mean absolute error was 0.41 eV (46% of the mean size) in rev-vdW-DF2, 0.50 (55%) in r²SCAN+rVV10, 0.35 (39%) in optB88-vdW and 0.16 (18%) in RPBE. On average rev-vdW-DF2 put the 7 from the gas 0.56 eV (77%) too low, the 5 splittings on the surface 0.29 eV (31%) too low and the 3 recombinations 0.28 eV (22%) too high. In rev-vdW-DF2, 29 differences between them of over 0.2 eV (0.87 on average) were 58% off, and 86% had the right sign. So rev-vdW-DF2 missed our pass mark (0.2 eV and 25%, with differences under 50% off and 85% right in sign). RPBE met it. Trends between faces are barely tested. No measured case had a halogen, a precursor or a large ligand, or was on Mo or a silicide.", "A random 162 steps were searched again on PET-MAD alone, about three times as hard and from another seed. In rev-vdW-DF2 its top was over 0.1 eV lower (about 14% of a typical barrier) in 24, and that much higher in 11. Only 10 of the lower ones were converged saddles that lead to the products, and those were at most 0.5 eV lower.", "As a test of the program alone, VASP made r²SCAN+rVV10 single points on the same structures for 1099 steps of smaller fragments without spin. Its barriers differed from our DFT code's by a mean 0.004 eV (0.6% of their mean size), and by at most 0.03."], "outcome": "The top is a saddle that was converged on DFT's forces, with a negative curvature along its mode. DFT relaxations from its two sides gave the structures before and after it. Those could stop at 0.05 eV/Å, so either may be a shelf and no true minimum.", "top_above_the_reactants_eV": {"rev-vdW-DF2": 1.49, "r²SCAN+rVV10": 1.49, "optB88-vdW": 1.4, "RPBE": 1.61, "range": "0.21 eV, 14% of their mean size (0.09 eV without RPBE)"}, "reaction_energy_eV": {"rev-vdW-DF2": 0.06, "r²SCAN+rVV10": -0.14, "optB88-vdW": -0.01, "RPBE": 0.31, "range": "0.45 eV, 346% of their mean size (0.20 eV without RPBE)", "signs": "differ"}, "rates": {"about": "By transition-state theory, at kT/h over the highest in free energy of the top and the two sides, with no tunnelling, diffusion or count of equivalent paths. Where two fragments meet, a constant is per site, and is to be multiplied by both coverages. The adsorbate's atoms vibrate harmonically on a rigid slab, with imaginary modes and those under 50 cm⁻¹ raised to that, which understates the entropy of what is loosely bound.", "°C": [200, 300, 400], "forward": {"rev-vdW-DF2_zero_point_change_to_the_top_eV": -0.13, "rev-vdW-DF2_prefactor_over_the_top_at_300_°C_per_s": "6.0e+11", "log10_rate_constant_per_s": {"rev-vdW-DF2": [-2.7, -0.2, 1.7], "r²SCAN+rVV10": [-2.7, -0.1, 1.7], "optB88-vdW": [-1.8, 0.6, 2.3], "RPBE": [-4.0, -1.2, 0.8], "range": [2.2, 1.8, 1.5], "range_without_RPBE": [0.9, 0.8, 0.6]}}, "backward": {"rev-vdW-DF2_zero_point_change_to_the_top_eV": -0.02, "rev-vdW-DF2_prefactor_over_the_top_at_300_°C_per_s": "3.1e+13", "log10_rate_constant_per_s": {"rev-vdW-DF2": [-1.5, 1.1, 3.0], "r²SCAN+rVV10": [-3.7, -0.6, 1.5], "optB88-vdW": [-1.4, 1.3, 3.1], "RPBE": [-0.2, 2.2, 3.9], "range": [3.5, 2.8, 2.4], "range_without_RPBE": [2.3, 1.9, 1.6]}}}, "in_rev-vdW-DF2": {"apart": {"(Cp)*": "C to 1 Al", "CHCHCHCHCH*": "C to 2 Al (×2); C to 1 Al (×2)"}, "along_the_path": {"before": {"eV_against_the_top_on_the_structures_mesh": -1.42, "parting_C3–C5_Å": 1.55, "bonded": "C to 1 Al (×3)"}, "top": {"eV_against_the_top_on_the_structures_mesh": 0.0, "parting_C3–C5_Å": 2.34, "bonded": "C to 1 Al (×2); C to 2 Al"}, "after": {"eV_against_the_top_on_the_structures_mesh": -1.14, "parting_C3–C5_Å": 3.21, "bonded": "C to 2 Al (×2); C to 1 Al"}}, "at_the_top": {"bonds_to_the_slab_Å": {"C3–Al(s)": [1.95], "C5–Al(s)": [2.02, 2.12], "C7–Al(s)": [2.1]}, "own_bonds_Å": {"C1–C3": 1.42, "C5–C7": 1.52, "C1–C9": 1.37, "C7–C9": 1.46}, "bader_charge_e": -2.22, "bader_charges_e": {"C1": -0.06, "C3": -0.62, "C5": -1.11, "C7": -0.49, "C9": -0.04}, "work_function_eV": {"clean": 4.06, "with_it": 3.93}, "largest_move_of_a_slab_atom_Å": 0.39, "wavenumbers_cm-1": "359i 95 114 210 238 331 399 444 519 545 640 680 713 792 825 881 925 1009 1049 1059 1106 1172 1262 1356 1478 2884 2894 2946 3027 3062", "structure_Å": "C1 0.00 0.00 2.91; H2 0.67 0.44 3.65; C3 -0.87 0.84 2.16; H4 -1.31 1.70 2.69; C5 -2.20 -0.98 1.54; H6 -2.97 -0.74 2.30; C7 -1.16 -1.97 2.05; H8 -1.58 -2.86 2.56; C9 -0.07 -1.37 2.80; H10 0.64 -2.01 3.34; Al(s) -1.28 0.45 0.29; Al(s) -3.28 -1.63 -0.04; Al(s) -0.32 -2.72 0.28"}}, "run_times": ["a search for a fragment's poses with the learned potential PET-MAD (98 atoms): 748 s on 16 vCPUs (AMD EPYC).", "a search for a step's saddles with the learned potential PET-MAD (98 atoms): 588 s on 16 vCPUs (AMD EPYC).", "rev-vdW-DF2 search for a saddle and its ends in our DFT code, with the learned potential PET-MAD choosing the steps, 2 runs (98 atoms): 597 to 2,325 s each on 16 vCPUs (AMD EPYC, Intel Xeon).", "rev-vdW-DF2 relaxation of a slab in our DFT code (88 atoms): 45 s on 16 vCPUs (AMD EPYC).", "rev-vdW-DF2 single point on a slab in our DFT code, with a search for lower electronic states, 3 runs (88 to 98 atoms): 29 to 245 s each on 16 vCPUs (AMD EPYC).", "r²SCAN+rVV10 single point on a slab in our DFT code, with a search for lower electronic states, 2 runs (88 to 98 atoms): 112 to 130 s each on 16 vCPUs (AMD EPYC).", "optB88-vdW single point on a slab in our DFT code, with a search for lower electronic states, 2 runs (88 to 98 atoms): 32 to 74 s each on 16 vCPUs (AMD EPYC, Intel Xeon).", "RPBE single point on a slab in our DFT code, with a search for lower electronic states, 2 runs (88 to 98 atoms): 34 to 38 s each on 16 vCPUs (AMD EPYC).", "searches for saddles and their ends with a learned potential, and not DFT (98 atoms): 24 s on one shared H100.", "rev-vdW-DF2 force constants of an adsorbate by finite differences in our DFT code, 2 runs (98 atoms): 775 to 2,222 s each on 16 vCPUs (AMD EPYC, Intel Xeon)."]}